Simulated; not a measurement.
{"formula": "CaGa2O4", "space_group": "P2_1/c", "property": "point defect", "of": {"defect": "Si on Ga's site", "site": ["Ga", "4e", 0.2898, 0.6096, 0.6177]}, "method": {"name": "HSE06 supercell at one k-point, with the atoms held where r²SCAN left them after a search in PBEsol, and corrected for its size", "program": "VASP 6.6.1, with our DFT code for the band gap and the permittivities, and pydefect 0.10.1 for the correction", "known_error": "Twenty donors' levels were 0.13 eV from measured ones on average, but the eight deeper than 0.1 eV were 0.3 off and the worst 1.2."}, "notes": ["Only the nearest neighbours are listed, so longer bonds may be left out.", "The remaining notes are on the crystal's structure and ground state.", "The gap in r²SCAN is typically 20 to 30% too narrow, by our tests."], "caution": "Some of these results are doubtful; see the notes after them.", "structure": {"cell": {"a": 7.967, "b": 8.807, "c": 10.588, "beta": 94.86}, "sites": [["Ca", "4e", -0.0009, 0.2127, 0.1297], ["Ca", "4e", 0.4615, 0.236, 0.1468], ["Ga", "4e", 0.1749, 0.554, 0.1392], ["Ga", "4e", 0.2356, 0.059, 0.3698], ["Ga", "4e", 0.2898, 0.6096, 0.6177], ["Ga", "4e", 0.3011, 0.0951, 0.8907], ["O", "4e", 0.029, 0.5285, 0.825], ["O", "4e", 0.1362, 0.7426, 0.0702], ["O", "4e", 0.2085, 0.0703, 0.044], ["O", "4e", 0.2317, 0.2454, 0.2856], ["O", "4e", 0.2753, 0.0848, 0.5411], ["O", "4e", 0.2752, 0.587, 0.303], ["O", "4e", 0.3723, 0.5633, 0.7819], ["O", "4e", 0.4871, 0.6639, 0.5525]], "relaxed_in": "r²SCAN", "starting_structure": "a measured one from the Crystallography Open Database"}, "values": {"host_band_gap_eV": 4.88, "stable_charges": [1, 0], "transition_levels": [{"charges": "+1/0", "above_valence_band_eV": 4.83, "below_conduction_band_eV": 0.05, "kind": "shallow donor"}]}, "ground_state": {"method": "r²SCAN", "program": "our DFT code", "energy_above_hull_meV_per_atom": 1, "magnetic_order": "none"}, "notes_on_the_results": {"notes": ["Charges from +1 to −1 were calculated, in a supercell of 112 atoms whose images lie 11.9 Å apart. There, at one mean-value k-point, away from Γ, VASP relaxed 13 defect structures with PBEsol, and then, with r²SCAN, the best at each charge that the defect held. A relaxation stops, often at its first step in the second functional, once it is predicted to gain under 4 meV more in the first or 8 meV in the second, and that gain is counted. One that runs out of steps may have up to 50 meV left. The size correction (after Kumagai and Oba) uses a static permittivity of 9.2 to 11.5 by axis. Of three sites it is on the one that is lowest at a charge of +1, by 0.05 and 0.19 eV in PBEsol. Its other charges were started only there, and on another site its levels may differ. Of the four sites that Ga has, only three were calculated.", "VASP then ran HSE06 on two of the defect's structures and on the perfect cell, with the atoms held. Those are the states that were stable in r²SCAN or might become so, and the hybrid hasn't tested any other charge. The valence-band top is the perfect cell's highest level, moved by r²SCAN's step from its k-point to the true top, and the gap of 4.9 eV is HSE06's by our DFT code.", "As the Fermi level rises through the gap, the defect's charge goes from +1 to 0. (+1/0) is shallow: no deeper state of its electron was found, and a hydrogen-like model with a calculated band mass of 0.38 free-electron masses binds it by roughly 0.047 eV. No negative state was found to be stable in the gap.", "Counting from the valence-band top, the study from r²SCAN's energies, in the same gap, has (+1/0) shallow, about 0.047 eV from the conduction-band bottom by a hydrogen-like model.", "At a charge of +1, it has 4 O at 1.64 Å, where Ga had 4 O at 1.83 to 1.86 Å.", "In HSE06 some of the charge is in a band at a charge of 0, so that state is left out.", "At a charge of −1 the extra electrons spread widely from each of the search's usual starting structures that settled in PBEsol, whose conduction band lies too low. So four distorted starting structures were relaxed again at a k-point where that band lies 0.54 eV higher. The lowest structure that kept those electrons localised was relaxed in r²SCAN at the usual k-point, and kept them there too.", "These further numbers aren't settled. A state at a charge of 0 isn't counted, since some of the charge is in a band. If it is counted, then by HSE06's own states, at +1 and 0, (+1/0) lies 0.31 eV inside the conduction band. The energy of so spread an electron depends on the cell. At its one k-point, the perfect crystal's lowest empty level lies 0.51 eV above the conduction-band bottom, and the electron gains up to 0.09 eV by exchange with itself.", "A shallow level's depth isn't the hybrid's own, since the model takes its mass and permittivity from the study in r²SCAN. HSE06 often makes so wide a gap too narrow, by a few tenths of an eV or, in the widest, by over 2 eV, so levels may lie further from one edge or both than is given, and one just inside the true gap may be missed.", "Another form of this crystal is 3 meV per atom lower, so this one may be unstable to a distortion that this supercell can't hold."]}, "run_times": {"this_property": ["Our DFT code, r²SCAN single point (56 atoms, 18 k-points): 14 s on 16 vCPUs (AMD EPYC).", "Our DFT code, HSE06 single point (56 atoms, 8 k-points): 2.6 min on 32 vCPUs (AMD EPYC).", "Our DFT code, r²SCAN single point with band energies (56 atoms, 36 k-points, bands at 4 k-points): 22 s on 16 vCPUs (AMD EPYC).", "Our DFT code, r²SCAN DFPT Γ-point phonons, permittivity and Born charges with their ground state (56 atoms, 18 k-points, further k-points of its own for the field's response): 12 min on 16 vCPUs (AMD EPYC).", "pydefect, finite-size charge corrections, 14 runs: 2 to 3 s each on 4 vCPUs (AMD EPYC), summing to 34 s.", "Its runs, timed or not, include those on the perfect crystal, and the semilocal search for the defect's structures."]}}